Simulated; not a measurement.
{"formula": "NpAuGa", "space_group": "P6_3/mmc", "property": "plasma frequency and Fermi velocity", "method": {"name": "r²SCAN", "program": "The DFT code and BoltzTraP2 26.3.1", "known_error": "In our tests on 28 metals, its plasma frequencies missed the measured ones by 13% in the median and were mostly too high, most of all in the magnets Fe and FeSn, at 1.7 and 2.6 times the measured."}, "notes": ["BoltzTraP2 interpolated the bands from 2430 irreducible k-points. The sums over the Fermi surface are at 300 K, without spin–orbit coupling, averaged over magnetic domains. The plasma frequency is Drude's, unscreened. All electrons are taken to have one mean free path λ, which isn't calculated. Correlations that make electrons heavier are left out.", "In reality an actinide's 5f bands are much changed by spin–orbit coupling and by correlation, which are left out, so these figures are only a rough guide wherever those bands reach the Fermi level.", "These are the figures of the magnetic order that is given, and can change much with that order.", "The remaining notes are on the crystal's structure and ground state.", "A partly filled 5f shell has several states in r²SCAN, and a calculation can end in one that is up to 0.1 eV per atom above the lowest, with another gap and another ranking of the magnetic orders. In our tests, r²SCAN's volumes for metals with moments on uranium, plutonium or americium ran from 6% too small to 15% too large.", "The ground state's moments on neptunium are the spins alone, without the orbital moments that spin–orbit coupling brings. The real moments on neptunium, and their order, may be quite different, and in many such metals they vanish.", "DFT can miss strong correlation in the 5f bands of neptunium, so the real states at the Fermi level may be quite different.", "r²SCAN can give a metal moments that are too large, or that the real one lacks, and can choose the wrong order."], "caution": "The crystal's structure or ground state is in some doubt; see the notes after the results.", "structure": {"cell": {"a": 4.548, "c": 7.304}, "sites": [["Np", "2a", 0, 0, 0], ["Au", "2c", "1/3", "2/3", 0.25], ["Ga", "2d", "1/3", "2/3", 0.75]], "relaxed_in": "r²SCAN", "starting_structure": "a calculated one from the Open Quantum Materials Database"}, "values": {"plasma_frequency_eV": 3.42, "rms_fermi_velocity_1e5_m_per_s": 3.68, "resistivity_times_mean_free_path_1e-16_ohm_m2": 16.5, "lowest_plasma_frequency_eV": 2.48, "highest_plasma_frequency_eV": 4.76, "resistivity_times_mean_free_path_along_best_axis_1e-16_ohm_m2": 8.97, "resistivity_times_mean_free_path_along_worst_axis_1e-16_ohm_m2": 28.5}, "ground_state": {"method": "r²SCAN", "program": "dft", "energy_above_hull_meV_per_atom": 25, "magnetic_order": "antiferromagnetic"}, "notes_on_the_results": {"notes": ["The plasma frequency is 2.48 eV in the ab plane and 4.76 along c, with a root mean square of 3.42. On their own k-mesh, these sums have 0.72 states per eV and atom at the Fermi level.", "The resistivity times λ is 28.5 × 10⁻¹⁶ Ω m² in the ab plane and 8.97 along c, with a harmonic mean of 16.5.", "The remaining notes are on the crystal's structure and ground state.", "The crystal's relaxation moved far from the starting structure.", "In its magnetic order, a distortion shifts atoms by up to 0.02 Å, which is averaged out in the structure that is given."]}, "run_times": {"this_property": ["r²SCAN single point with band energies, 12 runs (12 atoms, 320 k-points, spin-polarised): from 65 s (bands at 63 k-points) to 10 min (bands at 810 k-points) on 16 vCPUs (Intel Xeon), summing to 44 min.", "BoltzTraP2, band interpolation and Boltzmann transport, 5 runs (12 atoms, 16 bands): from 5 s (63 irreducible k-points) to 54 s (2,430 irreducible k-points) on 4 vCPUs (AMD EPYC), summing to 82 s.", "Together these used 12 vCPU-hours."]}}